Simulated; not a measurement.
{"formula": "HgCdSe2", "space_group": "Pmn2_1", "property": "infrared spectrum", "method": {"name": "r²SCAN+rVV10, from the harmonic vibrations at Γ and the Born charges, with the response to a field in r²SCAN", "program": "dft", "known_error": "In our tests of r²SCAN on 200 measured infrared and Raman lines of 41 crystals, half of the frequencies were within 1.6% and nine in ten within 7%, soft ones worst, but no intensity was compared with a measurement."}, "notes": ["By symmetry, the optical modes are 4A2, seen in Raman spectra alone; and 7A1 + 3B1 + 7B2, seen in both Raman and infrared spectra.", "Only a few kinds of bond are examined in naming a mode's motion, so it may also stretch others.", "The lines are at their harmonic, transverse frequencies. Stability away from Γ wasn't calculated. Intensities are areas, averaged over directions and for a mole of the formula as it's written. A relative one has the largest as 100, and is null where symmetry forbids the line. Brackets give the direction of the field that is absorbed. Only the main shares of the kinetic energy are given.", "The remaining notes are on the crystal's structure and ground state.", "With spin–orbit coupling a gap in r²SCAN+rVV10 is usually too narrow, so it needn't be nearer the real one than the gap without."], "caution": "Some of these results are doubtful; see the notes after them.", "structure": {"cell": {"a": 4.333, "b": 8.648, "c": 6.125}, "sites": [["Hg", "2a", 0, 0.1281, 0], ["Cd", "2a", 0, 0.6259, -0.0004], ["Se", "2a", 0, 0.3781, 0.2531], ["Se", "2a", 0, 0.8751, 0.2482]], "relaxed_in": "r²SCAN+rVV10", "starting_structure": "a calculated one from the Alexandria database"}, "values": {"infrared_active_lines": 17, "strongest_line_cm-1": null}, "ground_state": {"method": "r²SCAN+rVV10", "program": "dft", "energy_above_hull_meV_per_atom": 16, "magnetic_order": "none"}, "notes_on_the_results": {"notes": ["In r²SCAN+rVV10 the least direct gap is only 0.11 eV, under our limit of 0.3 eV, below which the response to a field may not be converged. So the spectrum's numbers are only as calculated, and none but the number of lines counts as a value.", "The second strongest line, at 144 cm⁻¹, is 93% as strong as the strongest, so a small error could make them change places.", "The Born charges, as means over directions and each element's atoms, are 2.90 for Hg, 2.37 for Cd and −2.64 for Se.", "The lowest frequency is too near zero to tell whether the crystal would distort, since for such a vibration a real one under 20 cm⁻¹ can't be told from an imaginary one.", "The highest longitudinal wave lies at 195 cm⁻¹.", "Spin–orbit coupling closes the gap in r²SCAN+rVV10, so these values, which leave it out, may be far off.", "The remaining notes are on the crystal's structure and ground state.", "In r²SCAN+rVV10, a gap as narrow as this crystal's is often half the real one, or less."]}, "run_times": {"this_property": ["r²SCAN+rVV10 finite-difference Γ-point phonons with their ground state (8 atoms, 180 k-points): 65 s on 16 vCPUs (AMD EPYC).", "r²SCAN DFPT permittivity and Born charges with their ground state (8 atoms, 180 k-points, 1,936-point k-mesh for the density and further k-points of its own for the field's response): 2.0 min on 16 vCPUs (Intel Xeon).", "Together these used 50 vCPU-minutes."]}}